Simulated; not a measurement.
{"formula": "MgAu2(SO4)4", "space_group": "Fdd2", "property": "Bader charges", "method": {"name": "r²SCAN, with Bader's analysis of the density", "program": "our DFT code", "known_error": "In our tests on over 100 crystals, our DFT code's and VASP's mean charges of an element differed by 0.01 e in the median, and by about 0.3 e at most, in perchlorates, where our DFT code's match a calculation with all the electrons."}, "notes": ["Sites are numbered by element in the order of the structure's list, and are given only where an element's atoms differ by 0.05 e or more.", "A Bader charge is not an oxidation state: in a salt it's usually smaller, and in an alloy it also counts how the atoms share the space.", "Our own script averages the atoms' charges, and gives any maximum of the density on a bond between two like atoms of a non-metal or metalloid to those atoms.", "The values leave out spin–orbit coupling.", "The remaining notes are on the crystal's structure and ground state.", "In our tests on compounds of Rh, Ir, Pd, Pt or Au with oxygen or a halogen, the gap in r²SCAN was typically 30 to 50% narrower than HSE06's, which may itself be too wide."], "values": {"mean_charges_e": {"Mg": 1.82, "Au": 1.33, "S": 4.06, "O": -1.3}, "charges_of_unlike_sites_e": {"O1": -1.16, "O2": -1.2, "O3": -1.43, "O4": -1.42, "O5": -1.2, "O6": -1.34, "O7": -1.17, "O8": -1.44}, "mean_basin_volumes_Å3": {"Mg": 4.8, "Au": 19.1, "S": 3.6, "O": 15.3}}, "structure": {"cell": {"a": 14.515, "b": 16.761, "c": 10.364}, "sites": [["Mg", "8a", 0, 0, 0.0002], ["Au", "16b", 0.0946, 0.1222, 0.5499], ["S", "16b", 0.0565, 0.1272, 0.2594], ["S", "16b", 0.1122, 0.3798, 0.0949], ["O", "16b", 0.0283, 0.3257, 0.0711], ["O", "16b", 0.0298, 0.3228, 0.7782], ["O", "16b", 0.0492, 0.074, 0.1505], ["O", "16b", 0.0626, 0.0756, 0.8713], ["O", "16b", 0.0665, 0.0732, 0.3767], ["O", "16b", 0.0939, 0.4414, 0.1867], ["O", "16b", 0.1215, 0.1741, 0.7176], ["O", "16b", 0.1191, 0.434, 0.5034]], "relaxed_in": "r²SCAN", "starting_structure": "a calculated one from the Materials Project"}, "ground_state": {"method": "r²SCAN", "program": "our DFT code", "energy_above_hull_meV_per_atom": 0, "magnetic_order": "none"}, "notes_on_the_results": {"notes": ["The basins leave out 4% of the cell, where the density is under 0.001 electrons per bohr³."]}, "run_times": {"this_property": ["Our DFT code, r²SCAN single point with Bader charges (46 atoms, 75 k-points): 49 s on 16 vCPUs (AMD EPYC)."]}}